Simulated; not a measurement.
{"formula": "TiNbFe4", "space_group": "F-43m", "property": "magnetic moments under pressure", "method": {"name": "r²SCAN, from cells of slightly less and more volume with the shape and atoms relaxed, at 0 K", "program": "dft", "known_error": "In our tests of r²SCAN on three strongly magnetic metals, the net moment's fall with pressure was within 12% of the measured one in two of them, but three times too small in YFe₂, and in 29 crystals whose d ln m/d ln V was 1 or more, another meta-GGA found no magnetic order in half, and typically differed by a factor of two in the rest."}, "notes": ["The remaining notes are on the crystal's structure and ground state.", "r²SCAN puts the magnetic metals Cr, Fe and Co too low in energy beside many of their compounds, so one that has been made can seem unstable, most of all where that element is among its competing phases.", "r²SCAN can give a metal moments that are too large, or that the real one lacks, and can choose the wrong order."], "caution": "The crystal's structure or ground state is in some doubt; see the notes after the results.", "structure": {"cell": {"a": 6.853}, "sites": [["Ti", "4a", 0, 0, 0], ["Nb", "4c", 0.25, 0.25, 0.25], ["Fe", "16e", 0.6252, 0.6252, 0.6252]], "relaxed_in": "r²SCAN", "starting_structure": "a calculated one from the Alexandria database"}, "values": {"log_moment_slope_with_log_volume": 1.39, "hydrostatic_bulk_modulus_GPa": 159}, "ground_state": {"method": "r²SCAN", "program": "dft", "energy_above_hull_meV_per_atom": 15, "magnetic_order": "ferrimagnetic"}, "notes_on_the_results": {"notes": ["With 2% less and more volume (steps of 0.02 in ln V), and the shape and atoms relaxed, in the same magnetic order, the pressure changes by +3.29 and −3.06 GPa, which is a bulk modulus of 159 GPa.", "The integral of the spin density's size, which is 2.07 μB per atom, changes by −2.85% when squeezed and by +2.70% when stretched, so d ln m/d ln V is 1.39. The net moment changes by −0.151 and +0.124 μB per formula unit.", "The remaining notes are on the crystal's structure and ground state.", "Learned potentials relaxed some other structures of this formula and put them higher, and DFT didn't calculate them, so one may still be lower."]}, "run_times": {"this_property": ["r²SCAN relaxation in a fixed cell, 3 runs (6 atoms, 10×10×10 k-mesh, spin-polarised, 1 step): 5 to 9 s each on 16 vCPUs (AMD EPYC), summing to 22 s."]}}